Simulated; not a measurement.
{"formula": "Zr5VAu2", "space_group": "P-4m2", "property": "orbital make-up of the electronic states", "method": {"name": "r²SCAN, with Löwdin's projections of the states", "program": "our DFT code", "known_error": "In our tests on 61 crystals, our DFT code and VASP agreed within 0.05 eV on a centre and 1 point on a share nine times in ten, but another choice of orbitals often changes a share by 10 to 60% of itself, and typically moves a centre by 0.1 eV, or by 0.3 for an early metal's d and 0.7 for a metal's p."}, "notes": ["Our DFT code projects the states on free atoms' orbitals, made orthogonal by Löwdin's method, and our own script averages over energy, so counts and shares are approximate.", "A shell's centre is the mean energy of the middle 80% of its filled states, over all its element's atoms, and its marks are the means around their 10% and 90% points. Its count includes its share of the bonds, so a formally empty shell has one too.", "Energies are from the Fermi level, and states are counted down to −12 eV, or −17 for Zr 4d and V 3d. A shell may have gaps between its marks, so its centre is a mean and needn't be a level. Weight in a distant band can pull a mark far out, and the centre too.", "Densities of states are of both spins, and are converged to about 5%, except beside narrow peaks and in dips. Those at the Fermi level are averaged over about 0.1 eV, so beside a steep edge they take in its tail.", "The rest of the states lies in shells that aren't named, such as most elements' outer s, or in no orbital, as between the atoms. Most metals' empty p shells aren't projected on, so their neighbours' counts and shares take in part of that weight.", "These states are calculated without spin–orbit coupling, which would split Au 5d.", "The remaining notes are on the crystal's structure and ground state.", "r²SCAN can give a metal moments that are too large, or that the real one lacks, and can choose the wrong order."], "values": {"filled_shells": {"Zr 4d": {"electrons_per_atom": 3.2, "centre_eV": -1.54, "lower_mark_eV": -4.8, "upper_mark_eV": -0.4}, "V 3d": {"electrons_per_atom": 3.8, "centre_eV": -1.23, "lower_mark_eV": -2.8, "upper_mark_eV": -0.4}, "Au 5d": {"electrons_per_atom": 9.4, "centre_eV": -5.2, "lower_mark_eV": -5.5, "upper_mark_eV": -4.5}}, "states_at_the_fermi_level_per_eV_per_atom": 0.57, "mean_states_per_eV_per_atom_in_ranges_from_the_fermi_level": {"−1.5 to 0 eV": 1.24, "−0.3 to 0 eV": 0.77, "0 to 0.3 eV": 0.6, "0 to 1.5 eV": 0.94}, "shares_at_the_fermi_level_percent": {"Zr 4d": 67, "V 3d": 16, "Au 5d": 4, "the rest": 13}, "states_at_the_fermi_level_per_eV_per_atom_of_its_element": {"Zr 4d": 0.61, "V 3d": 0.73, "Au 5d": 0.087}}, "structure": {"cell": {"a": 5.414, "c": 5.457}, "sites": [["Zr", "1a", 0, 0, 0], ["Zr", "4k", 0.2468, 0.5, 0.2609], ["V", "1d", 0, 0, 0.5], ["Au", "2g", 0, 0.5, 0.7598]], "relaxed_in": "r²SCAN", "starting_structure": "a calculated one from the Open Quantum Materials Database"}, "ground_state": {"method": "r²SCAN", "program": "our DFT code", "energy_above_hull_meV_per_atom": 31, "magnetic_order": "antiferromagnetic"}, "notes_on_the_results": {"notes": ["Within 1.5 eV of the Fermi level the density of states, per eV and atom and averaged over about 0.1 eV, is highest (1.64) at −1.40 eV. It stays above half of that from −1.73 to −0.18 eV, which reaches beyond those 1.5 eV. Within 1.5 eV of the Fermi level it is lowest (0.56) at +0.35 eV."]}, "run_times": {"this_property": ["Our DFT code, r²SCAN single point with density of states (16 atoms, 175 k-points, 972-point k-mesh for the density of states, spin-polarised): 4.0 min on 16 vCPUs (AMD EPYC)."]}}